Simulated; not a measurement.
{"formula": "AlSn4Se6", "space_group": "P1", "property": "refractive index and optical absorption", "method": {"name": "r²SCAN+rVV10 by independent particles, moved to HSE06's gap, without excitons, local fields, phonons or spin–orbit coupling", "program": "dft", "known_error": "In our tests on 54 crystals with direct gaps over 1.2 eV, it missed the refractive index measured below the gap by 3% on average, while Abbe numbers were about a quarter too high, and absorption near the edge was often only half the measured."}, "notes": ["Coordinates of k are in the reciprocal axes of the conventional cell."], "caution": "Some of these results are doubtful; see the notes after them.", "structure": {"cell": {"a": 7.156, "b": 9.18, "c": 11.856, "alpha": 77.67, "beta": 74.06, "gamma": 64.78}, "sites": [["Al", "1a", 0, 0, 0], ["Al", "1a", 0.4773, 0.5372, 0.5078], ["Sn", "1a", 0.0597, 0.5085, 0.4183], ["Sn", "1a", 0.1219, 0.7243, 0.7527], ["Sn", "1a", 0.4033, 0.393, 0.1041], ["Sn", "1a", 0.5072, 0.0178, 0.5462], ["Sn", "1a", 0.5255, 0.8532, 0.2652], ["Sn", "1a", 0.5485, 0.959, 0.9212], ["Sn", "1a", 0.7775, 0.3629, 0.7977], ["Sn", "1a", 0.8709, 0.1909, 0.3197], ["Se", "1a", 0.072, 0.0602, 0.7924], ["Se", "1a", 0.1975, 0.4617, 0.6228], ["Se", "1a", 0.2826, 0.1917, 0.2792], ["Se", "1a", 0.3154, 0.8266, 0.063], ["Se", "1a", 0.3032, 0.8249, 0.5345], ["Se", "1a", 0.426, 0.2667, 0.8993], ["Se", "1a", 0.5623, 0.5058, 0.3047], ["Se", "1a", 0.7119, 0.8178, 0.7318], ["Se", "1a", 0.796, 0.355, 0.566], ["Se", "1a", 0.8263, 0.8451, 0.3801], ["Se", "1a", 0.8358, 0.8093, 0.0463], ["Se", "1a", 0.8358, 0.2488, 0.0848]], "relaxed_in": "r²SCAN+rVV10", "starting_structure": "a calculated one from the Alexandria database"}, "values": {"refractive_index_at_long_wavelengths": 3.07, "electronic_permittivity": 9.43, "refractive_index_at_589_nm": 3.72, "refractive_index_at_589_nm_by_polarisation": {"at 13° from a": 3.49, "at 27° from c": 3.5, "at 22° from b": 4.14}, "birefringence_at_long_wavelengths": 0.343, "birefringence_at_589_nm": 0.648, "abbe_number": null, "onset_of_direct_absorption_at_1_per_μm_eV": 1.22, "onset_above_band_gap_eV": 0.42, "onset_of_direct_absorption_at_10_per_μm_eV": 1.98, "direct_absorption_at_589_nm_per_μm": 16, "efficiency_of_an_ideal_solar_cell_0.5_μm_thick_by_direct_absorption_percent": 19.7}, "ground_state": {"method": "r²SCAN+rVV10", "program": "dft", "energy_above_hull_meV_per_atom": 100, "magnetic_order": "none"}, "notes_on_the_results": {"notes": ["Every transition is moved up by 0.33 eV, which makes the least direct gap 0.97 eV, as in HSE06. The band gap in HSE06 is 0.80 eV, and without phonons nothing is absorbed between the two.", "The transition across r²SCAN+rVV10's least direct gap, at a point near k = (0, 0.33, 0.02), is weak: its Kane energy 2|p|²/m is 0.10 eV, as a mean over polarisations. The first transition at that point whose mean Kane energy is 1 eV or more lies 1.43 eV higher.", "Some polarisation reaches 1 per μm at 1.03 eV, and at 1.50 eV all of them do, a spread of 0.48 eV. The first polarisation lies at 50° from c and the last along a, 86° apart.", "Up to 8 eV, the mean ε₂, smoothed by 0.1 eV, has a peak of 11 at 4.2 eV.", "Light of 589 nm lies above the direct gap, so the index there is the real part of a complex one, which we haven't tested and which can change fast with the wavelength. The mean index doesn't rise from 656 nm to 486, where it is 3.67 and 3.48, so it has no Abbe number.", "Sunlight (AM1.5G) offers 54.2 mA/cm² above the band gap of 0.80 eV, of which a film 500 nm thick on a mirror, with no reflection at its front, absorbs 41.6 by direct transitions. With only the radiative loss of a perfect absorber with that gap, a film's efficiency would be 19.7%.", "Spin–orbit coupling, which is left out, narrows the least direct gap by 0.08 eV, and may move the onsets by as much.", "The onsets share the error of HSE06's gap. In our tests on 27 semiconductors to which it gave under 1 eV, HSE06 missed the measured gap by 0.2 eV on average.", "The remaining notes are on the crystal's structure and ground state.", "In r²SCAN+rVV10, a gap as narrow as this crystal's is often half the real one, or less."]}, "run_times": {"this_property": ["HSE06 single point with band energies (22 atoms, 18 k-points, bands at 8 k-points): 2.4 min on 32 vCPUs (Intel Xeon).", "r²SCAN+rVV10 single point with independent-particle optics (22 atoms, 60 k-points, 273 bands, k·p interpolation between the k-points): 3.4 min on 16 vCPUs (Intel Xeon).", "r²SCAN+rVV10 single point with independent-particle optics (22 atoms, 60 k-points, 1 k-point for the optics, 35 empty bands): 1.9 min on 16 vCPUs (Intel Xeon).", "Together these used 2.7 vCPU-hours."]}}